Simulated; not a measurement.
{"formula": "Ca2SnGe", "space_group": "Amm2", "property": "orbital make-up of the electronic states", "method": {"name": "r²SCAN, with Löwdin's projections of the states", "program": "our DFT code", "known_error": "In our tests on 61 crystals, our DFT code and VASP agreed within 0.05 eV on a centre and 1 point on a share nine times in ten, but another choice of orbitals often changes a share by 10 to 60% of itself, and typically moves a centre by 0.1 eV, or by 0.3 for an early metal's d and 0.7 for a metal's p."}, "notes": ["Our DFT code projects the states on free atoms' orbitals, made orthogonal by Löwdin's method, and our own script averages over energy, so counts and shares are approximate.", "A shell's centre is the mean energy of the middle 80% of its filled states, over all its element's atoms, and its marks are the means around their 10% and 90% points. Its count includes its share of the bonds, so a formally empty shell has one too.", "Energies are from the Fermi level, and states are counted down to −17 eV. A shell may have gaps between its marks, so its centre is a mean and needn't be a level. Weight in a distant band can pull a mark far out, and the centre too.", "Densities of states are of both spins, and are converged to about 5%, except beside narrow peaks and in dips. Those at the Fermi level are averaged over about 0.1 eV, so beside a steep edge they take in its tail.", "The rest of the states lies in shells that aren't named, such as most elements' outer s, or in no orbital, as between the atoms. Most metals' empty p shells aren't projected on, so their neighbours' counts and shares take in part of that weight.", "The empty d shell of Ca is projected on for the shares, and not for the counts.", "The d shell of Ca is wide enough to take in part of the neighbours' states, so its weight at the Fermi level can be too high.", "These states are calculated without spin–orbit coupling, which would split Sn 5p."], "structure": {"cell": {"a": 4.181, "b": 4.709, "c": 11.179}, "sites": [["Ca", "2a", 0, 0, 0], ["Ca", "2b", 0.5, 0, 0.2723], ["Sn", "2a", 0, 0, 0.7106], ["Ge", "2b", 0.5, 0, 0.5499]], "relaxed_in": "r²SCAN", "starting_structure": "a calculated one from the Open Quantum Materials Database"}, "values": {"filled_shells": {"Sn 5s": {"electrons_per_atom": 1.6, "centre_eV": -7.71, "lower_mark_eV": -10.2, "upper_mark_eV": -4.6}, "Sn 5p": {"electrons_per_atom": 3.5, "centre_eV": -2.51, "lower_mark_eV": -5.8, "upper_mark_eV": -1.0}, "Ge 4s": {"electrons_per_atom": 1.6, "centre_eV": -8.57, "lower_mark_eV": -10.3, "upper_mark_eV": -5.0}, "Ge 4p": {"electrons_per_atom": 3.6, "centre_eV": -2.46, "lower_mark_eV": -5.3, "upper_mark_eV": -1.1}}, "states_at_the_fermi_level_per_eV_per_atom": 0.38, "mean_states_per_eV_per_atom_in_ranges_from_the_fermi_level": {"−1.5 to 0 eV": 0.29, "−0.3 to 0 eV": 0.26, "0 to 0.3 eV": 0.58, "0 to 1.5 eV": 0.55}, "shares_at_the_fermi_level_percent": {"Ca 3d": 51, "Ge 4p": 18, "Sn 5p": 17, "Ge 4s": 2, "Sn 5s": 2, "the rest": 10}, "states_at_the_fermi_level_per_eV_per_atom_of_its_element": {"Ca 3d": 0.38, "Sn 5s": 0.028, "Sn 5p": 0.26, "Ge 4s": 0.032, "Ge 4p": 0.28}}, "ground_state": {"method": "r²SCAN", "program": "our DFT code", "energy_above_hull_meV_per_atom": 22, "magnetic_order": "none"}, "notes_on_the_results": {"notes": ["Within 1.5 eV of the Fermi level the density of states, per eV and atom and averaged over about 0.1 eV, is highest (0.63) at +0.20 eV. Within 1.5 eV of the Fermi level it is lowest (0.17) at −0.55 eV.", "The remaining notes are on the crystal's structure and ground state.", "Another structure of this formula, one from Alexandria in space group P2_1/m, lies 5 meV per atom below the crystal."]}, "run_times": {"this_property": ["Our DFT code, r²SCAN single point with density of states, 2 runs (4 atoms, 576 k-points, 3,600-point k-mesh for the density of states): 20 to 21 s each on 16 vCPUs (AMD EPYC).", "Of these, the runs added for the analysis of the shells (methods run: r²SCAN) used 5.6 vCPU-minutes.", "Of these, the runs added for the analysis of the Fermi level (methods run: r²SCAN) used 5.3 vCPU-minutes.", "A calculation may also rest on runs that weren't added for it."]}}